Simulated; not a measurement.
{"material": "amorphous SiO₂/largely crystalline HfO₂ with an oxide layer of 50% Y and 50% Zr", "family": "dipole layers between amorphous silica and largely crystalline hafnia", "design": {"dopant": "Y", "codopant": "Zr", "share": 50}, "added_cations_1e14_per_cm2": {"Y": 3.63, "Zr": 3.63}, "method": "Learned potentials made this structure. NEP89 quenched the two films, and PET-MAD relaxed them, and then, with every mass set to 25 u, melted the middle of the stack at 5000 K, held it at 3200 K for 4.5 ps, cooled it to 1400 K in 9 ps and then to 100 K, and relaxed it. r²SCAN at 500 eV (PAW, Γ point, dipole correction) then relaxed it for up to 12 steps, towards 0.12 eV/Å. Atoms tagged 0 stayed where the potentials put them, and those tagged 2 moved as one body. The undoped stacks' and crystalline oxides' values were calculated beforehand in the DFT code, with the same PAW files. A threshold shift is the vacuum step of a blank, which is the same stack with a layer of HfO₂, less this stack's.", "check_against_measurements": "This method missed its check: for six elements, differences between mean shifts were 0.32 V off, where 0.25 was allowed and predicting no change gives 0.44. That supports a large change's direction, and not its size. The other quantities are unchecked. Measured with Y alone, in other stacks: −0.14 V for 0.1 nm of its oxide, and −0.22 V for 0.7 nm (Zheng et al., IEEE Transactions on Electron Devices, 2022). No measured shift was compared for Zr.", "limits": "There is no silicon channel, gate metal or fixed charge, and the layer was put at the interface by hand. The potentials have no explicit long-range electrostatics. PET-MAD's energies favour large dipoles more than r²SCAN's do, so it probably exaggerates differences between layers. The slab's free faces can set its gap. The melt's height is fixed by an assumed volume for each oxide, which the added thickness mostly repeats.", "note": "This is one small glass. Its step scatters from glass to glass by 0.6 to 1.2 V, depending on the layer, so only the mean of many is a prediction. A state's shares are as the DFT code divides it among the atoms, and another division would give other shares.", "zero_of_the_shifts": "The blank only adds HfO₂ to HfO₂, which should shift nothing, yet its vacuum step lies 0.26 ± 0.05 V from that of the stack with no layer, for an unknown cause. So the zero of these shifts is unsure by about that much, and those from the blank were mostly more negative than the measured ones.", "threshold_shift_of_all_cells_V": {"mean": -0.286, "standard_error": 0.068, "cells": 128, "mean_from_the_stack_with_no_layer": -0.021}, "r2SCAN": {"vacuum_step_hafnia_less_silica_eV": -1.337, "slab_gap_eV": 4.061, "highest_filled_state_shares": {"O": 0.96, "Si": 0.0, "Hf": 0.04, "Zr": 0.0, "Y": 0.0}, "lowest_empty_state_shares": {"O": 0.43, "Si": 0.0, "Hf": 0.42, "Zr": 0.11, "Y": 0.03}, "threshold_shift_V": -0.251, "largest_force_left_eV_per_angstrom": 0.118, "dopants": {"Y": {"effective_coordination_number": 5.13, "oxygen_bond_angstrom": 2.264, "share_of_its_oxygens_on_Si": 0.5, "share_of_its_oxygens_on_Hf": 0.56}, "Zr": {"effective_coordination_number": 4.94, "oxygen_bond_angstrom": 2.067, "share_of_its_oxygens_on_Si": 0.47, "share_of_its_oxygens_on_Hf": 0.47}}, "Si_O_Si_bridges": 40, "oxygens_on_one_Si": 16, "O_O_bonds": 0}, "structure_from_the_learned_potentials": {"cell_angstrom": [10.5, 10.5, 29.0], "elements": "O Si O O Si O O O O O O O Si Si O O Si Si O O Si O O O O O O Si Si O Si Si O Si Si Si O Si O O O Si Si O O O O O Si Si O O Si Si O O O O O O Si O O O O Si O O O O Si O O O O Hf O O Hf O O O O O O O Hf O O O O O O Hf O O O O Hf O O O Hf Hf O O Hf Hf O O O O O O O O Hf O Hf O Hf Hf O Hf O Hf O Hf O Hf Hf O Hf O O Hf O Hf Hf O O Hf O Hf Zr O Y O Zr O O Zr O Zr O O O O Y Y O O O O O Y", "tags": "1110101000100111000001001001111110110001010111110001001000010100101100101222221122111122212121221122121111222111111212221222212121112121222112111111111111111111111111", "positions_angstrom": [[0.1, 6.042, 11.057], [1.635, 6.578, 10.858], [10.412, 0.786, 11.002], [10.174, 3.996, 5.163], [4.863, 1.048, 11.46], [6.128, 1.006, 5.64], [5.536, 1.43, 10.052], [4.032, 7.667, 8.264], [0.287, 7.834, 7.478], [8.171, 8.088, 7.828], [5.636, 10.39, 12.325], [9.475, 1.37, 5.554], [5.433, 10.312, 6.535], [3.584, 4.76, 9.514], [9.568, 9.068, 9.811], [7.384, 8.837, 13.931], [9.619, 8.668, 8.228], [2.504, 10.096, 6.796], [2.319, 4.42, 5.541], [2.261, 8.677, 5.994], [0.765, 8.012, 5.934], [6.881, 7.205, 9.825], [1.303, 0.606, 6.423], [10.314, 9.224, 5.323], [9.137, 4.248, 12.286], [5.412, 8.695, 6.217], [7.575, 3.194, 5.464], [0.733, 9.898, 14.762], [5.468, 7.095, 10.651], [3.66, 3.685, 10.799], [9.543, 4.311, 13.904], [9.082, 0.025, 10.444], [10.006, 3.914, 9.713], [4.936, 7.294, 6.96], [3.939, 3.562, 12.423], [10.338, 4.414, 11.191], [6.409, 2.52, 7.767], [6.594, 1.3, 8.828], [6.242, 6.45, 7.407], [2.188, 5.504, 9.77], [8.523, 5.543, 8.386], [7.146, 10.123, 12.943], [10.264, 0.127, 6.207], [8.058, 0.958, 9.512], [1.005, 3.428, 11.699], [3.994, 1.2, 16.125], [10.445, 3.155, 14.528], [5.988, 6.896, 12.146], [9.132, 2.937, 5.871], [0.816, 5.0, 5.795], [6.099, 10.469, 8.018], [4.79, 5.76, 9.933], [6.217, 2.586, 6.142], [9.75, 4.507, 8.26], [10.089, 6.113, 18.475], [9.269, 3.171, 7.475], [0.504, 5.069, 7.393], [4.152, 6.164, 6.083], [0.719, 6.55, 5.23], [4.43, 8.419, 10.48], [3.755, 4.588, 6.314], [8.091, 4.494, 14.602], [2.544, 9.824, 8.388], [3.454, 4.271, 7.878], [1.264, 0.709, 13.917], [7.463, 6.754, 8.4], [5.147, 2.392, 12.429], [1.74, 9.702, 16.018], [3.888, 0.28, 6.394], [4.923, 3.544, 5.815], [3.214, 8.577, 9.33], [9.679, 10.195, 7.67], [3.59, 0.696, 20.154], [2.587, 2.524, 21.817], [10.362, 2.515, 22.012], [3.992, 7.765, 22.308], [2.62, 0.767, 23.768], [7.871, 0.767, 23.769], [1.198, 5.157, 17.429], [5.604, 3.73, 15.736], [10.355, 6.012, 22.016], [7.865, 4.266, 23.783], [10.206, 3.526, 17.474], [6.071, 6.522, 15.146], [2.613, 6.359, 18.256], [3.774, 4.32, 20.183], [9.238, 4.262, 22.308], [2.616, 4.264, 23.778], [0.181, 0.76, 23.827], [2.165, 4.84, 15.503], [2.579, 6.01, 21.82], [1.149, 1.787, 19.408], [7.829, 6.01, 21.822], [8.101, 5.866, 19.558], [7.838, 2.526, 21.822], [10.362, 9.51, 22.009], [4.906, 2.312, 18.635], [4.882, 5.997, 17.343], [1.329, 2.515, 23.4], [7.868, 7.763, 23.773], [3.852, 7.792, 20.2], [5.427, 7.77, 23.837], [7.877, 9.916, 15.818], [2.738, 9.406, 19.747], [0.832, 7.083, 16.41], [9.265, 4.24, 20.218], [3.992, 4.266, 22.307], [6.58, 2.518, 23.404], [5.108, 9.515, 22.016], [2.86, 2.739, 13.38], [9.129, 0.784, 20.202], [3.79, 9.41, 18.011], [8.882, 7.852, 19.932], [2.383, 3.514, 17.757], [6.341, 0.354, 19.434], [0.177, 7.763, 23.832], [6.586, 7.16, 17.022], [5.431, 0.766, 23.83], [9.243, 7.761, 22.305], [5.424, 4.266, 23.836], [6.459, 2.6, 19.873], [3.997, 0.768, 22.304], [2.616, 7.763, 23.775], [6.575, 6.015, 23.408], [5.113, 2.519, 22.015], [9.866, 2.586, 19.238], [5.105, 6.018, 22.021], [5.18, 0.444, 17.598], [2.586, 9.514, 21.819], [4.541, 6.036, 19.322], [2.594, 8.131, 16.91], [6.398, 7.159, 19.127], [1.328, 9.51, 23.4], [6.154, 9.17, 16.825], [7.838, 9.513, 21.82], [2.961, 2.598, 19.466], [0.174, 4.262, 23.834], [9.248, 0.762, 22.302], [6.578, 9.515, 23.402], [3.266, 7.226, 15.254], [6.783, 1.158, 16.484], [1.324, 6.01, 23.404], [6.38, 4.587, 19.848], [7.967, 9.775, 19.686], [1.48, 6.72, 14.186], [8.762, 9.735, 17.875], [7.766, 3.583, 16.588], [4.407, 4.78, 13.347], [1.468, 1.518, 12.052], [3.261, 0.818, 11.38], [7.322, 0.757, 14.094], [4.44, 5.338, 15.325], [8.428, 7.819, 16.291], [9.973, 7.966, 17.773], [9.77, 10.254, 15.335], [0.778, 8.551, 13.87], [10.188, 5.817, 14.013], [8.194, 10.094, 11.74], [1.84, 2.564, 15.435], [7.505, 6.626, 13.585], [7.892, 2.547, 18.574], [2.256, 6.526, 12.345], [1.893, 8.004, 10.106], [1.215, 8.796, 18.604], [7.7, 5.482, 17.597], [5.453, 1.866, 14.71]]}, "structure_after_r2SCAN": {"cell_angstrom": [10.5, 10.5, 29.0], "elements": "O Si O O Si O O O O O O O Si Si O O Si Si O O Si O O O O O O Si Si O Si Si O Si Si Si O Si O O O Si Si O O O O O Si Si O O Si Si O O O O O O Si O O O O Si O O O O Si O O O O Hf O O Hf O O O O O O O Hf O O O O O O Hf O O O O Hf O O O Hf Hf O O Hf Hf O O O O O O O O Hf O Hf O Hf Hf O Hf O Hf O Hf O Hf Hf O Hf O O Hf O Hf Hf O O Hf O Hf Zr O Y O Zr O O Zr O Zr O O O O Y Y O O O O O Y", "tags": "1110101000100111000001001001111110110001010111110001001000010100101100101222221122111122212121221122121111222111111212221222212121112121222112111111111111111111111111", "positions_angstrom": [[-0.018, 6.082, 10.95], [1.519, 6.633, 10.775], [10.415, 0.862, 10.838], [10.174, 3.996, 5.163], [4.768, 1.176, 11.332], [6.128, 1.006, 5.64], [5.46, 1.538, 9.942], [4.032, 7.667, 8.264], [0.287, 7.834, 7.478], [8.171, 8.088, 7.828], [5.579, 10.516, 12.111], [9.475, 1.37, 5.554], [5.433, 10.312, 6.535], [3.517, 4.823, 9.46], [9.524, 9.082, 9.817], [7.151, 9.193, 13.877], [9.619, 8.668, 8.228], [2.504, 10.096, 6.796], [2.319, 4.42, 5.541], [2.261, 8.677, 5.994], [0.765, 8.012, 5.934], [6.832, 7.21, 9.803], [1.303, 0.606, 6.423], [10.314, 9.224, 5.323], [8.988, 4.266, 12.206], [5.412, 8.695, 6.217], [7.575, 3.194, 5.464], [0.431, 10.132, 14.616], [5.427, 7.132, 10.642], [3.474, 3.684, 10.658], [9.181, 4.516, 13.828], [9.071, 0.064, 10.406], [10.009, 3.889, 9.7], [4.936, 7.294, 6.96], [3.806, 3.663, 12.255], [10.225, 4.462, 11.174], [6.409, 2.52, 7.767], [6.594, 1.3, 8.828], [6.242, 6.45, 7.407], [2.129, 5.592, 9.695], [8.523, 5.543, 8.386], [7.033, 10.424, 12.826], [10.264, 0.127, 6.207], [8.042, 0.982, 9.489], [0.919, 3.558, 11.767], [3.617, 1.605, 15.83], [10.14, 3.534, 14.63], [5.947, 7.016, 12.138], [9.132, 2.937, 5.871], [0.816, 5.0, 5.795], [6.099, 10.469, 8.018], [4.727, 5.772, 9.984], [6.217, 2.586, 6.142], [9.75, 4.507, 8.26], [9.485, 6.569, 18.181], [9.269, 3.171, 7.475], [0.504, 5.069, 7.393], [4.152, 6.164, 6.083], [0.719, 6.55, 5.23], [4.373, 8.441, 10.47], [3.755, 4.588, 6.314], [7.681, 4.658, 14.442], [2.544, 9.824, 8.388], [3.454, 4.271, 7.878], [0.899, 0.988, 13.79], [7.463, 6.754, 8.4], [5.06, 2.546, 12.255], [1.535, 9.867, 15.759], [3.888, 0.28, 6.394], [4.923, 3.544, 5.815], [3.186, 8.579, 9.312], [9.679, 10.195, 7.67], [2.922, 1.139, 19.942], [1.838, 2.949, 21.586], [9.612, 2.94, 21.781], [3.242, 8.19, 22.076], [1.87, 1.192, 23.537], [7.122, 1.192, 23.538], [0.581, 5.441, 17.136], [5.066, 4.195, 15.702], [9.606, 6.437, 21.785], [7.116, 4.691, 23.552], [9.474, 3.983, 17.44], [5.659, 6.875, 15.005], [1.963, 6.49, 18.105], [3.095, 4.7, 19.939], [8.489, 4.687, 22.076], [1.866, 4.689, 23.547], [-0.568, 1.186, 23.596], [1.84, 5.197, 15.252], [1.83, 6.435, 21.589], [0.464, 2.232, 19.24], [7.08, 6.435, 21.591], [7.494, 6.347, 19.359], [7.089, 2.951, 21.591], [9.613, 9.935, 21.777], [4.235, 2.69, 18.379], [4.113, 6.871, 17.104], [0.58, 2.94, 23.169], [7.119, 8.188, 23.542], [3.204, 8.164, 19.959], [4.678, 8.195, 23.606], [7.51, 10.336, 15.667], [2.177, 9.824, 19.483], [0.421, 7.378, 16.149], [8.574, 4.711, 20.022], [3.242, 4.691, 22.076], [5.831, 2.943, 23.173], [4.359, 9.94, 21.784], [2.82, 2.825, 13.276], [8.44, 1.154, 19.989], [3.312, 9.808, 17.806], [8.271, 8.249, 19.827], [1.711, 3.717, 17.402], [5.721, 0.759, 19.2], [-0.572, 8.188, 23.601], [6.037, 7.635, 16.836], [4.682, 1.191, 23.599], [8.494, 8.186, 22.073], [4.675, 4.691, 23.605], [5.699, 3.062, 19.676], [3.248, 1.193, 22.072], [1.867, 8.188, 23.544], [5.826, 6.44, 23.176], [4.363, 2.944, 21.783], [9.169, 2.991, 19.164], [4.356, 6.443, 21.79], [4.689, 0.827, 17.347], [1.837, 9.939, 21.588], [3.94, 6.437, 19.129], [2.293, 8.269, 16.733], [5.824, 7.66, 18.934], [0.579, 9.936, 23.168], [5.714, 9.639, 16.574], [7.089, 9.938, 21.589], [2.29, 2.99, 19.205], [-0.575, 4.687, 23.602], [8.499, 1.188, 22.071], [5.829, 9.94, 23.17], [2.828, 7.573, 14.923], [6.381, 1.603, 16.3], [0.575, 6.435, 23.173], [5.649, 5.066, 19.585], [7.31, 10.118, 19.466], [1.048, 7.019, 13.986], [8.24, 10.074, 17.708], [7.286, 3.998, 16.522], [4.237, 4.929, 13.122], [1.388, 1.623, 11.924], [3.181, 0.897, 11.283], [7.103, 1.125, 13.924], [4.005, 5.731, 14.986], [7.928, 8.146, 16.082], [9.528, 8.377, 17.452], [9.506, 10.394, 15.351], [0.364, 8.846, 13.621], [9.689, 6.096, 13.878], [8.221, 10.276, 11.762], [1.647, 2.848, 15.247], [7.357, 6.983, 13.698], [7.199, 2.975, 18.481], [2.053, 6.624, 12.293], [1.825, 8.057, 10.049], [0.76, 9.115, 18.321], [7.032, 5.921, 17.434], [5.186, 2.35, 14.551]]}, "run_times": ["melt and quench of 2 cells with the learned potential PET-MAD, 64 runs (166 atoms): 2,063 to 6,118 s each on 4 vCPUs (AMD EPYC, Intel Xeon).", "r²SCAN relaxation, 128 runs (166 atoms): 125 to 1,102 s each on 16 vCPUs (AMD EPYC, Intel Xeon).", "HSE06 single point, 4 runs (166 atoms): 423 to 1,475 s each on 16 vCPUs (AMD EPYC, Intel Xeon)."]}